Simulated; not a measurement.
{"formula": "Mg2AgAu", "space_group": "P4/mmm", "property": "Mössbauer parameters", "of": {"nucleus": "197Au"}, "method": {"name": "r²SCAN", "program": "dft", "known_error": "Those of linear gold(I) were 11 to 38% too small, and those of square-planar gold(III) up to 1.9 mm/s off, most of all where the measured one is near zero."}, "notes": ["Spin–orbit coupling is left out, which can move the gradients at and beside Au. In our tests it moved some heavy elements' by next to nothing, and Bi's in Bi₂Se₃ by over half.", "The line was fitted to shifts from −1.47 to +2.45 mm/s, so one outside that range may be further off."], "values": {"sites": {"Au": {"isomer_shift_mm_per_s": null, "quadrupole_splitting_mm_per_s": -0.28, "Vzz_1e21_V_per_m2": -2.66, "asymmetry": 0, "Vzz_axis": "along c"}}}, "structure": {"cell": {"a": 3.312, "c": 6.477}, "sites": [["Mg", "2g", 0, 0, 0.2571], ["Ag", "1c", 0.5, 0.5, 0], ["Au", "1d", 0.5, 0.5, 0.5]], "relaxed_in": "r²SCAN", "starting_structure": "a calculated one from the Open Quantum Materials Database"}, "ground_state": {"method": "r²SCAN", "program": "dft", "energy_above_hull_meV_per_atom": 17, "magnetic_order": "none"}, "notes_on_the_results": {"notes": ["The parameters are for atoms at rest. Velocities are for the γ ray of 77.3 keV. The splitting has the sign of eQVzz, for the ground level's tabulated quadrupole moment Q of +547 mb (Stone, IAEA, INDC(NDS)-0833, 2021).", "At Au the isomer shift comes out as +4.37 mm/s.", "At Au, a coarser mesh of k-points changes the quadrupole splitting by 0.02 mm/s.", "By Löwdin's projections in the DFT code, Au's d orbitals hold 9.83 electrons, and dxy + dx²−y² − (dxz + dyz)/2 − dz² is 0.00, with z along the axis of Vzz. These counts move charge from anions to cations, so they compare only between sites with like neighbours, and to about 0.03 electron. A positive imbalance makes Vzz more positive, but uneven p orbitals, which aren't counted, often outweigh it.", "The isomer shift is against a source in Pt, from the density at the nucleus by a straight line that is fitted to the measured shifts of 12 sites. It misses those by nearly a fifth of their range, so the shift isn't given as a value.", "The remaining notes are on the crystal's structure and ground state.", "The crystal lies 17 meV per atom above another structure of this formula, one from the Materials Project in space group Fm-3m."]}, "run_times": {"this_property": ["r²SCAN single point with electric field gradients (4 atoms, 13,824 k-points): 97 s on 4 vCPUs (Intel Xeon).", "r²SCAN single point with electric field gradients on a coarser k-mesh as a check (4 atoms, 5,600 k-points): 44 s on 4 vCPUs (Intel Xeon).", "r²SCAN single point (4 atoms, 2,744 k-points): 30 s on 4 vCPUs (Intel Xeon).", "Together these used 11 vCPU-minutes."]}}